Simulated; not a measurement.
{"material": "amorphous SiO₂/largely crystalline HfO₂ with an oxide layer of 75% Ba and 25% W", "family": "dipole layers between amorphous silica and largely crystalline hafnia", "design": {"dopant": "W", "codopant": "Ba", "share": 75}, "added_cations_1e14_per_cm2": {"Ba": 5.44, "W": 1.81}, "method": "Learned potentials made this structure. NEP89 quenched the two films, and PET-MAD relaxed them, and then, with every mass set to 25 u, melted the middle of the stack at 5000 K, held it at 3200 K for 4.5 ps, cooled it to 1400 K in 9 ps and then to 100 K, and relaxed it. r²SCAN at 500 eV (PAW, Γ point, dipole correction) then relaxed it for up to 12 steps, towards 0.12 eV/Å. Atoms tagged 0 stayed where the potentials put them, and those tagged 2 moved as one body. The undoped stacks' and crystalline oxides' values were calculated beforehand in the DFT code, with the same PAW files. A threshold shift is the vacuum step of a blank, which is the same stack with a layer of HfO₂, less this stack's.", "check_against_measurements": "This method missed its check: for six elements, differences between mean shifts were 0.32 V off, where 0.25 was allowed and predicting no change gives 0.44. That supports a large change's direction, and not its size. The other quantities are unchecked. No measured shift was compared for Ba. No measured shift was compared for W.", "limits": "There is no silicon channel, gate metal or fixed charge, and the layer was put at the interface by hand. The potentials have no explicit long-range electrostatics. PET-MAD's energies favour large dipoles more than r²SCAN's do, so it probably exaggerates differences between layers. The slab's free faces can set its gap. The melt's height is fixed by an assumed volume for each oxide, which the added thickness mostly repeats.", "note": "This is one small glass. Its step scatters from glass to glass by 0.6 to 1.2 V, depending on the layer, so only the mean of many is a prediction. A state's shares are as the DFT code divides it among the atoms, and another division would give other shares.", "zero_of_the_shifts": "The blank only adds HfO₂ to HfO₂, which should shift nothing, yet its vacuum step lies 0.26 ± 0.05 V from that of the stack with no layer, for an unknown cause. So the zero of these shifts is unsure by about that much, and those from the blank were mostly more negative than the measured ones.", "threshold_shift_of_all_cells_V": {"mean": -1.109, "standard_error": 0.077, "cells": 126, "mean_from_the_stack_with_no_layer": -0.844}, "r2SCAN": {"vacuum_step_hafnia_less_silica_eV": 0.303, "slab_gap_eV": 3.006, "highest_filled_state_shares": {"Si": 0.0, "O": 0.95, "Hf": 0.04, "W": 0.0, "Ba": 0.01}, "lowest_empty_state_shares": {"Si": 0.0, "O": 0.41, "Hf": 0.08, "W": 0.51, "Ba": 0.01}, "threshold_shift_V": -0.699, "largest_force_left_eV_per_angstrom": 0.082, "dopants": {"Ba": {"effective_coordination_number": 6.47, "oxygen_bond_angstrom": 2.755, "share_of_its_oxygens_on_Si": 0.44, "share_of_its_oxygens_on_Hf": 0.59}, "W": {"effective_coordination_number": 4.47, "oxygen_bond_angstrom": 1.842, "share_of_its_oxygens_on_Si": 0.2, "share_of_its_oxygens_on_Hf": 0.7}}, "Si_O_Si_bridges": 42, "oxygens_on_one_Si": 12, "O_O_bonds": 0}, "structure_from_the_learned_potentials": {"cell_angstrom": [10.5, 10.5, 31.0], "elements": "Si O O Si Si Si Si O O Si Si O Si O O O O O O Si O O Si O O O O Si O Si O Si O O O O O O Si O O O Si O Si O Si Si O Si O Si Si O O Si O O O O O O O Si O Si O O O O O O O O O O Hf O O O O O O Hf Hf O Hf Hf Hf Hf O Hf O O Hf Hf Hf O O O O O O Hf Hf O O O O O O O Hf O O Hf O O O O O Hf O Hf O O O O O O O Hf O Hf O Hf Hf O O O Hf O Hf Hf O W O O O O W Ba O O O Ba Ba O Ba O Ba O O Ba", "tags": "11100111110010101000110110011010100010101011100001110010100110110111010111121121121111111211121121112122112111212211122121112212122112112111221111111111111111111111", "positions_angstrom": [[10.219, 0.23, 13.992], [3.843, 4.324, 10.775], [0.564, 8.069, 11.062], [3.596, 3.694, 6.687], [5.059, 10.08, 8.507], [8.452, 4.275, 11.688], [1.098, 6.651, 10.436], [1.708, 0.021, 11.057], [10.235, 1.86, 13.919], [3.35, 7.231, 13.839], [6.963, 6.134, 8.275], [6.933, 4.547, 8.565], [0.322, 9.719, 11.068], [4.485, 0.013, 5.297], [8.96, 10.217, 14.851], [4.47, 0.942, 7.811], [0.978, 10.159, 14.863], [0.477, 1.61, 7.954], [4.698, 9.013, 7.359], [1.615, 8.083, 7.146], [5.702, 6.979, 17.159], [0.01, 6.159, 9.335], [4.222, 6.594, 6.64], [10.09, 10.047, 12.487], [7.312, 3.357, 11.03], [10.227, 4.294, 7.296], [6.672, 10.283, 8.674], [3.85, 5.933, 11.078], [6.7, 4.434, 16.702], [5.058, 1.201, 6.294], [8.835, 3.952, 13.213], [3.952, 9.093, 5.896], [9.988, 10.306, 9.795], [4.401, 7.62, 5.36], [2.312, 8.982, 5.937], [0.42, 6.954, 7.074], [3.358, 6.145, 12.597], [8.428, 6.353, 7.572], [4.131, 3.121, 9.696], [5.656, 6.439, 7.383], [1.007, 5.349, 11.471], [4.059, 3.789, 8.235], [2.36, 1.418, 11.514], [3.278, 1.881, 10.261], [7.04, 3.172, 9.425], [4.502, 2.638, 5.843], [7.608, 0.792, 7.775], [0.862, 3.185, 7.771], [8.03, 2.126, 8.646], [6.888, 6.987, 11.146], [6.0, 9.228, 19.172], [0.75, 3.896, 10.711], [9.959, 5.845, 7.813], [2.048, 3.235, 6.671], [7.048, 8.244, 12.086], [10.395, 0.1, 8.208], [7.141, 7.128, 9.539], [1.39, 3.783, 9.198], [3.802, 5.15, 6.039], [4.516, 9.738, 9.939], [9.648, 3.838, 10.662], [8.996, 0.065, 7.346], [8.814, 3.204, 15.762], [8.105, 3.673, 17.123], [0.916, 9.347, 7.947], [9.756, 3.332, 14.437], [5.61, 2.465, 9.67], [5.372, 6.378, 11.053], [6.688, 1.162, 6.459], [2.706, 6.692, 10.165], [2.917, 7.122, 7.555], [8.013, 5.835, 11.645], [1.416, 0.832, 21.535], [1.28, 3.638, 21.096], [6.381, 3.945, 21.536], [6.737, 0.223, 25.703], [1.285, 9.876, 20.049], [8.209, 9.871, 17.498], [8.667, 5.999, 24.063], [9.331, 2.721, 20.585], [3.887, 10.212, 21.794], [9.931, 3.959, 23.322], [5.178, 0.953, 17.886], [6.961, 0.592, 18.476], [2.634, 6.987, 20.476], [5.686, 4.356, 13.861], [0.07, 4.306, 19.671], [5.504, 5.98, 21.328], [0.093, 2.264, 22.214], [5.265, 5.8, 24.573], [9.141, 7.547, 21.982], [7.62, 3.898, 20.051], [3.125, 8.774, 19.536], [3.578, 9.391, 24.531], [5.568, 2.368, 22.767], [10.226, 5.915, 22.736], [7.604, 7.578, 23.357], [4.03, 2.47, 21.407], [3.389, 3.388, 18.192], [9.122, 5.246, 20.791], [6.65, 4.801, 25.547], [1.011, 6.05, 19.665], [0.37, 7.5, 23.827], [5.497, 9.842, 24.513], [4.371, 2.118, 19.388], [6.46, 8.013, 21.631], [7.411, 2.666, 23.613], [6.45, 5.897, 23.015], [5.761, 3.504, 19.062], [3.845, 7.289, 22.197], [1.989, 2.462, 23.448], [3.64, 6.548, 18.613], [2.742, 0.534, 23.275], [6.063, 7.87, 24.683], [0.517, 9.138, 18.351], [5.632, 9.79, 21.158], [3.729, 5.155, 20.842], [6.383, 0.255, 22.896], [4.623, 4.086, 23.55], [1.319, 8.258, 21.342], [3.511, 6.531, 25.075], [2.838, 3.992, 22.436], [0.437, 4.358, 14.722], [10.069, 9.632, 16.64], [8.546, 9.257, 23.974], [9.89, 0.791, 23.418], [2.452, 1.073, 18.926], [8.902, 2.386, 25.652], [9.953, 7.764, 16.168], [1.838, 5.625, 23.04], [4.458, 1.277, 24.099], [4.486, 8.383, 17.995], [7.47, 6.275, 14.837], [8.179, 0.915, 24.534], [3.73, 9.205, 16.391], [10.198, 9.254, 22.691], [8.304, 4.042, 24.748], [8.862, 4.626, 18.236], [9.862, 9.865, 20.758], [0.856, 3.612, 17.861], [2.461, 7.658, 23.831], [1.456, 9.589, 23.579], [4.992, 5.1, 18.026], [3.341, 10.362, 14.706], [2.708, 1.79, 15.942], [1.864, 2.104, 17.501], [3.266, 8.78, 13.449], [4.87, 6.962, 14.472], [0.421, 1.109, 17.197], [1.322, 2.713, 11.656], [5.886, 5.504, 15.135], [5.851, 0.057, 11.741], [6.505, 5.82, 19.62], [3.053, 1.256, 12.95], [4.282, 4.938, 16.142], [8.657, 7.69, 19.424], [6.767, 8.882, 15.145], [7.851, 2.384, 18.105], [9.971, 6.865, 13.787], [2.118, 6.696, 14.681], [1.381, 6.217, 16.947], [5.18, 0.144, 14.341], [6.248, 1.116, 20.369], [2.885, 3.788, 14.009]]}, "structure_after_r2SCAN": {"cell_angstrom": [10.5, 10.5, 31.0], "elements": "Si O O Si Si Si Si O O Si Si O Si O O O O O O Si O O Si O O O O Si O Si O Si O O O O O O Si O O O Si O Si O Si Si O Si O Si Si O O Si O O O O O O O Si O Si O O O O O O O O O O Hf O O O O O O Hf Hf O Hf Hf Hf Hf O Hf O O Hf Hf Hf O O O O O O Hf Hf O O O O O O O Hf O O Hf O O O O O Hf O Hf O O O O O O O Hf O Hf O Hf Hf O O O Hf O Hf Hf O W O O O O W Ba O O O Ba Ba O Ba O Ba O O Ba", "tags": "11100111110010101000110110011010100010101011100001110010100110110111010111121121121111111211121121112122112111212211122121112212122112112111221111111111111111111111", "positions_angstrom": [[10.186, 0.156, 13.958], [3.868, 4.3, 10.768], [0.565, 8.051, 11.029], [3.596, 3.694, 6.687], [5.059, 10.08, 8.507], [8.435, 4.257, 11.664], [1.1, 6.626, 10.427], [1.689, 0.003, 10.983], [10.239, 1.786, 13.877], [3.276, 7.174, 13.81], [6.963, 6.134, 8.275], [6.933, 4.547, 8.565], [0.31, 9.694, 11.036], [4.485, 0.013, 5.297], [8.901, 10.161, 14.786], [4.47, 0.942, 7.811], [0.928, 10.021, 14.794], [0.477, 1.61, 7.954], [4.698, 9.013, 7.359], [1.615, 8.083, 7.146], [5.573, 6.714, 17.034], [0.004, 6.149, 9.331], [4.222, 6.594, 6.64], [10.066, 10.014, 12.438], [7.291, 3.342, 11.019], [10.227, 4.294, 7.296], [6.672, 10.283, 8.674], [3.843, 5.905, 11.081], [6.575, 4.219, 16.607], [5.058, 1.201, 6.294], [8.844, 3.912, 13.17], [3.952, 9.093, 5.896], [9.963, 10.288, 9.775], [4.401, 7.62, 5.36], [2.312, 8.982, 5.937], [0.42, 6.954, 7.074], [3.305, 6.075, 12.58], [8.428, 6.353, 7.572], [4.132, 3.105, 9.688], [5.656, 6.439, 7.383], [0.982, 5.326, 11.459], [4.059, 3.789, 8.235], [2.338, 1.386, 11.472], [3.27, 1.867, 10.237], [7.031, 3.167, 9.417], [4.502, 2.638, 5.843], [7.608, 0.792, 7.775], [0.862, 3.185, 7.771], [8.03, 2.126, 8.646], [6.871, 6.984, 11.148], [5.853, 8.946, 19.057], [0.726, 3.878, 10.698], [9.959, 5.845, 7.813], [2.048, 3.235, 6.671], [7.046, 8.234, 12.097], [10.395, 0.1, 8.208], [7.123, 7.124, 9.541], [1.39, 3.783, 9.198], [3.802, 5.15, 6.039], [4.5, 9.729, 9.927], [9.625, 3.832, 10.623], [8.996, 0.065, 7.346], [8.734, 3.058, 15.664], [7.965, 3.436, 17.017], [0.916, 9.347, 7.947], [9.731, 3.245, 14.398], [5.607, 2.446, 9.645], [5.351, 6.391, 11.068], [6.688, 1.162, 6.459], [2.703, 6.651, 10.15], [2.917, 7.122, 7.555], [7.99, 5.814, 11.626], [1.232, 0.518, 21.422], [1.091, 3.308, 20.984], [6.198, 3.633, 21.426], [6.54, -0.109, 25.59], [1.15, 9.568, 19.961], [8.089, 9.611, 17.414], [8.47, 5.667, 23.95], [9.142, 2.403, 20.471], [3.707, 9.9, 21.658], [9.734, 3.627, 23.209], [5.065, 0.689, 17.787], [6.835, 0.331, 18.397], [2.461, 6.665, 20.348], [5.602, 4.321, 13.794], [-0.101, 4.006, 19.567], [5.31, 5.654, 21.214], [-0.102, 1.941, 22.118], [5.068, 5.467, 24.46], [8.945, 7.22, 21.872], [7.458, 3.59, 19.967], [2.968, 8.465, 19.409], [3.381, 9.059, 24.418], [5.369, 2.057, 22.67], [10.024, 5.584, 22.637], [7.407, 7.245, 23.244], [3.846, 2.148, 21.302], [3.277, 3.125, 18.094], [8.959, 4.931, 20.709], [6.452, 4.469, 25.434], [0.829, 5.751, 19.54], [0.172, 7.168, 23.714], [5.3, 9.51, 24.4], [4.244, 1.826, 19.298], [6.248, 7.698, 21.528], [7.214, 2.334, 23.5], [6.249, 5.572, 22.9], [5.631, 3.197, 18.948], [3.652, 6.944, 22.084], [1.792, 2.13, 23.335], [3.518, 6.256, 18.513], [2.544, 0.202, 23.163], [5.866, 7.538, 24.57], [0.41, 8.881, 18.232], [5.463, 9.485, 21.052], [3.537, 4.82, 20.724], [6.186, -0.077, 22.783], [4.426, 3.754, 23.437], [1.17, 7.944, 21.23], [3.314, 6.199, 24.962], [2.638, 3.667, 22.325], [0.399, 4.271, 14.725], [9.948, 9.444, 16.569], [8.349, 8.925, 23.861], [9.693, 0.459, 23.305], [2.335, 0.82, 18.826], [8.705, 2.054, 25.54], [9.814, 7.598, 16.025], [1.641, 5.293, 22.928], [4.261, 0.945, 23.986], [4.358, 8.104, 17.886], [7.394, 6.163, 14.836], [7.982, 0.583, 24.421], [3.659, 9.021, 16.303], [10.005, 8.921, 22.585], [8.107, 3.71, 24.635], [8.713, 4.353, 18.16], [9.704, 9.527, 20.636], [0.743, 3.381, 17.764], [2.264, 7.326, 23.718], [1.259, 9.257, 23.466], [4.838, 4.785, 17.926], [3.272, 10.254, 14.686], [2.6, 1.603, 15.851], [1.75, 1.879, 17.419], [3.222, 8.712, 13.371], [4.782, 6.892, 14.455], [0.305, 0.89, 17.12], [1.295, 2.679, 11.619], [5.794, 5.429, 15.117], [5.775, 0.076, 11.773], [6.33, 5.521, 19.516], [3.024, 1.193, 12.9], [4.156, 4.742, 16.034], [8.478, 7.366, 19.3], [6.712, 8.787, 15.039], [7.7, 2.106, 17.927], [9.91, 6.787, 13.69], [2.023, 6.672, 14.637], [1.202, 6.001, 16.845], [5.105, 0.072, 14.322], [6.108, 0.833, 20.279], [2.859, 3.691, 13.976]]}, "run_times": ["melt and quench of 2 cells with the learned potential PET-MAD, 64 runs (164 atoms): 1,806 to 5,911 s each on 4 vCPUs (AMD EPYC, Intel Xeon).", "r²SCAN relaxation, 127 runs (164 atoms): 127 to 850 s each on 16 vCPUs (AMD EPYC, Intel Xeon).", "HSE06 single point, 4 runs (164 atoms): 457 to 719 s each on 16 vCPUs (AMD EPYC)."]}